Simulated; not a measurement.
{"material": "amorphous Nb₀.₇Al₀.₃O₂.₂ on GaP", "family": "amorphous insulators on silicon, germanium and other cubic channels", "design": {"channel": "GaP", "host": "Nb", "guest": "Al", "share": 0.3, "nitrogen": 0}, "what": "one cell of amorphous Nb₀.₇Al₀.₃O₂.₂", "formula": "Al9Nb21O66", "method": "Quenched from the melt with the learned potential PET-MAD, which also gave the vibrations, and relaxed with its cell in r²SCAN (our DFT code). The gap with vibrations is from one snapshot, so its difference from the gap at rest is noisy. A gap is at Γ. It passes over one filled level for every 20 anions, and up to as many empty ones that are spread over fewer than ten atoms. The number of empty levels that are passed over is 0 in r²SCAN, 0 in HSE06, and in dielectric-dependent PBE0 0 at rest and 2 in the snapshot. So those four gaps may not all end on the same level. With no empty level passed over in each, and the same filled ones, the gaps would be 3.62, 4.68, 5.56 and 5.20 eV. Our DFT code is version 0.2.0, and VASP is version 6.6.1, in our patched build r10. PET-MAD gives forces in two ways, as the gradient of its energy and by a quicker direct prediction, which needn't agree with it. This cell was quenched with the gradient, and the glasses in the method's own check against measurements with the direct forces. The optical permittivity is from r²SCAN in VASP.", "check_against_measurements": {"summary": "This method failed its check, against internal photoemission from one group on 12 channels and photoemission from seven groups on silicon. Between channels, a change in the insulator's conduction edge over the channel's valence edge was 0.68 eV off (root mean square), where 0.5 was allowed and predicting no change gives 0.70. A change of insulator was 0.69 eV off for electrons, against 0.64, and 0.87 for holes, against 0.92. Without silica, both were about twice as far off as predicting no change. Against internal photoemission, the conduction edges of insulators other than silica lay 0.5 eV too low on silicon, on average, and 0.5 eV too high on germanium. Barriers for holes were 0.7 eV too high on average, and Al₂O₃'s and HfO₂'s on silicon 0.9 to 2.3 eV too high. Nine of the alloy channels weren't compared, SiGe among them. The channel's gap, which the barrier for electrons subtracts, is unchecked, as are the density, the permittivity and the bonds.", "properties": {}}, "caveats": ["By our own rule, a cell is partly crystallised if its cations' strongest Bragg peak is over half a perfect crystal's. Glassy ones have 0.15 to 0.4 of it, and some lie between.", "The hybrid's gaps of these glasses can miss those of real films by about 2 eV either way. Silica's is 9.9 eV against a measured 8.9 (Afanas'ev and Stesmans, 2000)."], "quench_ps": 14.4, "partly_crystallised": false, "density_g_cm3": 3.651, "optical_permittivity_zz": 3.822, "gap_ev": {"r2scan": 3.617, "hse06": 4.684, "dielectric_dependent_pbe0": 5.558, "dielectric_dependent_pbe0_with_vibrations": 5.498}, "cations": {"Al": {"anions_around": 4.111, "median_bond_angstrom": 1.769}, "Nb": {"anions_around": 5.238, "median_bond_angstrom": 1.923}}, "largest_force_left_ev_angstrom": 0.014, "structure_from_learned_potential": {"lattice_angstrom": [[11.439, 0.0, 0.0], [0.0, 11.439, 0.0], [0.0, 0.0, 11.439]], "sites_fractional": [["Al", 0.8788, 0.0937, 0.9921], ["O", 0.8499, 0.8303, 0.6147], ["O", 0.0048, 0.465, 0.8777], ["O", 0.7644, 0.3638, 0.5092], ["Nb", 0.1518, 0.3897, 0.8014], ["Nb", 0.8975, 0.536, 0.7614], ["Nb", 0.0409, 0.4161, 0.0467], ["Nb", 0.6908, 0.8288, 0.6459], ["O", 0.1774, 0.2809, 0.6899], ["O", 0.6246, 0.8481, 0.4973], ["O", 0.1912, 0.8616, 0.7396], ["Nb", 0.8452, 0.8044, 0.9676], ["O", 0.8935, 0.4775, 0.085], ["O", 0.4741, 0.0163, 0.4298], ["O", 0.9874, 0.6415, 0.2375], ["Nb", 0.509, 0.2243, 0.3106], ["Nb", 0.958, 0.1858, 0.2421], ["O", 0.0909, 0.085, 0.7534], ["Al", 0.9141, 0.9194, 0.507], ["O", 0.0269, 0.0512, 0.9835], ["O", 0.7857, 0.9729, 0.9668], ["O", 0.2558, 0.081, 0.5621], ["O", 0.798, 0.7048, 0.0918], ["O", 0.2367, 0.4136, 0.2764], ["O", 0.1291, 0.3085, 0.9442], ["Al", 0.3736, 0.5689, 0.7597], ["O", 0.0755, 0.5047, 0.685], ["O", 0.4046, 0.8765, 0.636], ["Nb", 0.6474, 0.9894, 0.4047], ["Al", 0.577, 0.699, 0.8572], ["Al", 0.1734, 0.5668, 0.58], ["O", 0.2487, 0.6537, 0.2649], ["O", 0.9692, 0.8334, 0.3937], ["O", 0.2756, 0.463, 0.5185], ["Al", 0.3203, 0.7851, 0.7239], ["Al", 0.2697, 0.5299, 0.1795], ["O", 0.6679, 0.5201, 0.1687], ["Nb", 0.0901, 0.9442, 0.838], ["O", 0.9654, 0.8524, 0.0663], ["O", 0.4313, 0.83, 0.2235], ["Nb", 0.1134, 0.9497, 0.1072], ["O", 0.8689, 0.5723, 0.5949], ["O", 0.7035, 0.2134, 0.6787], ["O", 0.8867, 0.2005, 0.3827], ["O", 0.0599, 0.0614, 0.2305], ["O", 0.6127, 0.3507, 0.9535], ["Nb", 0.5571, 0.4652, 0.0642], ["O", 0.6284, 0.1248, 0.8875], ["O", 0.9379, 0.2183, 0.6095], ["O", 0.3442, 0.2006, 0.3345], ["O", 0.142, 0.8402, 0.2194], ["O", 0.5126, 0.0895, 0.2092], ["Nb", 0.7917, 0.5275, 0.4556], ["O", 0.9506, 0.8674, 0.835], ["Nb", 0.7913, 0.2116, 0.5354], ["Nb", 0.2653, 0.3306, 0.4063], ["O", 0.4516, 0.3604, 0.4288], ["O", 0.791, 0.0217, 0.4958], ["O", 0.6243, 0.5309, 0.4728], ["O", 0.1834, 0.8914, 0.966], ["O", 0.6406, 0.6919, 0.715], ["O", 0.7873, 0.4271, 0.7826], ["O", 0.8479, 0.1494, 0.1326], ["O", 0.6426, 0.1727, 0.4066], ["O", 0.8474, 0.2152, 0.9021], ["Nb", 0.8238, 0.5837, 0.2019], ["O", 0.4237, 0.6493, 0.4254], ["Nb", 0.0774, 0.7296, 0.3329], ["Al", 0.354, 0.7447, 0.326], ["Nb", 0.0933, 0.1479, 0.5978], ["O", 0.5681, 0.5781, 0.9481], ["Nb", 0.7036, 0.2572, 0.8442], ["O", 0.6446, 0.9457, 0.7441], ["O", 0.1319, 0.2542, 0.4573], ["O", 0.6901, 0.9369, 0.2715], ["Nb", 0.4673, 0.5136, 0.5018], ["O", 0.4729, 0.5078, 0.6634], ["O", 0.4214, 0.7075, 0.8187], ["Nb", 0.4328, 0.9666, 0.1337], ["O", 0.041, 0.3123, 0.1768], ["O", 0.2797, 0.0146, 0.1241], ["O", 0.2756, 0.8469, 0.4166], ["O", 0.5044, 0.9516, 0.9907], ["O", 0.668, 0.8058, 0.9199], ["O", 0.4054, 0.5038, 0.1137], ["Al", 0.6375, 0.9662, 0.9029], ["O", 0.03, 0.0132, 0.5364], ["O", 0.2909, 0.4668, 0.8329], ["Nb", 0.3465, 0.9597, 0.5108], ["O", 0.1063, 0.6417, 0.4683], ["O", 0.2742, 0.6478, 0.6668], ["O", 0.1536, 0.522, 0.0785], ["O", 0.5418, 0.3256, 0.198], ["O", 0.7752, 0.6557, 0.3488], ["O", 0.8647, 0.4592, 0.328], ["O", 0.8623, 0.6626, 0.8559]]}, "structure_after_r2scan": {"lattice_angstrom": [[11.223, -0.02, 0.181], [-0.02, 11.766, -0.232], [0.181, -0.232, 11.201]], "sites_fractional": [["Al", 0.8895, 0.0917, 0.9823], ["O", 0.823, 0.8493, 0.6142], ["O", 0.0035, 0.4611, 0.8793], ["O", 0.7619, 0.3641, 0.519], ["Nb", 0.1517, 0.3904, 0.7974], ["Nb", 0.8973, 0.5292, 0.7588], ["Nb", 0.0371, 0.4147, 0.0475], ["Nb", 0.659, 0.8386, 0.6359], ["O", 0.1717, 0.2813, 0.6806], ["O", 0.6261, 0.86, 0.4724], ["O", 0.2273, 0.8916, 0.7128], ["Nb", 0.8542, 0.8008, 0.9596], ["O", 0.8877, 0.4778, 0.0872], ["O", 0.4588, 0.0072, 0.4458], ["O", 0.9906, 0.6401, 0.2418], ["Nb", 0.5089, 0.2369, 0.3139], ["Nb", 0.9633, 0.1843, 0.2388], ["O", 0.0831, 0.0849, 0.7517], ["Al", 0.8957, 0.9264, 0.5024], ["O", 0.0394, 0.0439, 0.9786], ["O", 0.802, 0.9683, 0.9545], ["O", 0.2507, 0.0801, 0.565], ["O", 0.8069, 0.7084, 0.0922], ["O", 0.2276, 0.4197, 0.2821], ["O", 0.1285, 0.3084, 0.9373], ["Al", 0.37, 0.5775, 0.7709], ["O", 0.0742, 0.5048, 0.6844], ["O", 0.4387, 0.8557, 0.6311], ["Nb", 0.6366, 0.9967, 0.3845], ["Al", 0.5829, 0.6988, 0.8577], ["Al", 0.1715, 0.5768, 0.5843], ["O", 0.2511, 0.6557, 0.2674], ["O", 0.9606, 0.8321, 0.3946], ["O", 0.2702, 0.4691, 0.5207], ["Al", 0.3374, 0.7879, 0.7273], ["Al", 0.2646, 0.5292, 0.1836], ["O", 0.6626, 0.5323, 0.169], ["Nb", 0.1044, 0.947, 0.8298], ["O", 0.9758, 0.8503, 0.061], ["O", 0.4392, 0.8262, 0.235], ["Nb", 0.1206, 0.9424, 0.1067], ["O", 0.8657, 0.5671, 0.596], ["O", 0.6912, 0.209, 0.684], ["O", 0.8801, 0.2089, 0.3773], ["O", 0.0635, 0.0583, 0.2261], ["O", 0.6131, 0.3494, 0.9537], ["Nb", 0.5593, 0.4703, 0.0605], ["O", 0.6415, 0.1207, 0.9064], ["O", 0.9287, 0.2135, 0.6097], ["O", 0.3389, 0.2119, 0.3146], ["O", 0.1449, 0.8382, 0.2196], ["O", 0.521, 0.0818, 0.2382], ["Nb", 0.7846, 0.5193, 0.4553], ["O", 0.976, 0.8534, 0.8246], ["Nb", 0.7812, 0.2131, 0.5338], ["Nb", 0.2567, 0.3308, 0.4044], ["O", 0.4404, 0.3539, 0.4385], ["O", 0.7815, 0.0313, 0.4804], ["O", 0.6135, 0.5098, 0.4517], ["O", 0.1973, 0.8905, 0.9541], ["O", 0.6326, 0.6996, 0.705], ["O", 0.7908, 0.4195, 0.7839], ["O", 0.8537, 0.1455, 0.1282], ["O", 0.6329, 0.1789, 0.4158], ["O", 0.861, 0.2109, 0.8965], ["Nb", 0.8226, 0.5944, 0.203], ["O", 0.4221, 0.649, 0.4347], ["Nb", 0.0778, 0.7333, 0.3385], ["Al", 0.3575, 0.7421, 0.3355], ["Nb", 0.0867, 0.143, 0.5944], ["O", 0.5725, 0.5773, 0.9419], ["Nb", 0.7091, 0.2483, 0.8502], ["O", 0.6261, 0.9489, 0.7514], ["O", 0.1244, 0.2463, 0.4488], ["O", 0.6927, 0.9386, 0.2508], ["Nb", 0.4569, 0.5138, 0.5043], ["O", 0.4729, 0.5191, 0.6665], ["O", 0.4225, 0.7118, 0.832], ["Nb", 0.4437, 0.9605, 0.1519], ["O", 0.0407, 0.3104, 0.1734], ["O", 0.2905, 0.0034, 0.1327], ["O", 0.2705, 0.8401, 0.4297], ["O", 0.5162, 0.9477, 0.0046], ["O", 0.677, 0.8047, 0.9197], ["O", 0.4037, 0.4992, 0.1154], ["Al", 0.6468, 0.9644, 0.9089], ["O", 0.0193, 0.0128, 0.5301], ["O", 0.2901, 0.4697, 0.8333], ["Nb", 0.3378, 0.9477, 0.5348], ["O", 0.1055, 0.6533, 0.4769], ["O", 0.2704, 0.6553, 0.6802], ["O", 0.1513, 0.5191, 0.08], ["O", 0.5521, 0.3274, 0.1982], ["O", 0.7693, 0.6522, 0.3581], ["O", 0.8611, 0.4591, 0.3235], ["O", 0.8644, 0.6598, 0.855]]}, "run_times": ["r²SCAN and HSE06 on the channel's crystal in our DFT code (8 atoms): 15 s on 16 vCPUs (AMD EPYC).", "melt and quench of the insulator on the channel with PET-MAD, 10 runs (228 atoms): 553 to 1,357 s each on 16 vCPUs (AMD EPYC, Intel Xeon).", "r²SCAN relaxation of the stack in our DFT code, 10 runs (228 atoms): 189 to 453 s each on 16 vCPUs (AMD EPYC, Intel Xeon).", "melt, quench and vibrations of the glass with PET-MAD, on its energy's gradient, 6 runs (96 atoms): 3,819 to 3,945 s each on 4 vCPUs (AMD EPYC).", "r²SCAN relaxation of the glass in our DFT code, 6 runs (96 atoms): 129 to 460 s each on 16 vCPUs (AMD EPYC, Intel Xeon).", "levels of the glass in our DFT code, once with HSE06 and twice with dielectric-dependent PBE0, 6 runs (96 atoms): 182 to 456 s each on 16 vCPUs (AMD EPYC, Intel Xeon)."]}